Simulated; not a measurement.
{"formula": "Hf3TaV8", "space_group": "P3m1", "property": "magnetic ground state among collinear orders", "method": {"name": "r²SCAN", "program": "dft", "known_error": "On metals of V to Ni other than oxides and halides in our tests, it told rightly whether a magnet has a net moment or is an antiferromagnet in 82 of 96, made strong magnets' net moments 14% too large on average, and gave moments to 13 of 22 that have no magnetic order. Its competing phases and elements may have used any of our builds. Put on one zero, their energies agreed within 0.13 meV per atom in nine of ten, but about one magnetic run in fifty ended in another state."}, "notes": ["The moments are spins alone, and a site's is that within a sphere whose radius is about 0.4 of its atom's shortest bond.", "A label such as V1 counts that element's sites, in the structure's order.", "The values with spin–orbit coupling rest on a further run, with no atom moved and the spins started along c. All the others leave it out.", "Moments that are too large can reverse the polarisation's sign, as they do in iron.", "In our tests r²SCAN made most magnetic metals' net moments too large, a few by over half. A weak moment can be several times too large, and even a large one may not be real."], "caution": "Some of these results are doubtful; see the notes after them.", "values": {"magnetic_order": "ferromagnetic", "kind_of_order_is_decided_in_this_method": false, "net_moment_μB_per_formula_unit": 3.48, "magnetisation_T": 0.21, "site_moments_μB": {"Ta": -0.07, "V1": 0.94, "V2": 0.68, "V3": 0.47, "V4": -0.12}, "spin_polarisation_at_fermi_level_percent": -21, "with_spin_orbit": {"sizes_of_spin_moments_μB": {"V": {"from": 0.09, "to": 0.92}}, "net_spin_moment_μB_per_formula_unit": 3.44}, "without_it_on_the_same_k_points": {"sizes_of_spin_moments_μB": {"V": {"from": 0.09, "to": 0.94}}, "net_spin_moment_μB_per_formula_unit": 3.62}, "list_of_orders": [{"order": "parallel spins", "energy_meV_per_magnetic_atom": 0}, {"order": "spins opposed in 1/3 of the V2–V3 pairs at 2.53 Å, 1/3 of the V1–V3 pairs at 2.59 Å and none of the V1–V2 pairs at 4.20 Å", "energy_meV_per_magnetic_atom": 2.0}, {"order": "spins opposed in none of the V2–V3 pairs at 2.53 Å, none of the V1–V3 pairs at 2.59 Å and all of the V1–V2 pairs at 4.20 Å", "energy_meV_per_magnetic_atom": 3.0}]}, "structure": {"cell": {"a": 5.168, "c": 8.292}, "sites": [["Hf", "1a", 0, 0, 0], ["Hf", "1a", 0, 0, 0.3825], ["Hf", "1b", "1/3", "2/3", 0.5098], ["Ta", "1b", "1/3", "2/3", 0.8793], ["V", "1c", "2/3", "1/3", 0.4389], ["V", "1c", "2/3", "1/3", 0.9453], ["V", "3d", 0.4949, 0.5051, 0.1877], ["V", "3d", 0.8351, 0.1649, 0.6965]], "relaxed_in": "r²SCAN", "starting_structure": "a calculated one from the Alexandria database"}, "ground_state": {"method": "r²SCAN", "program": "dft", "energy_above_hull_meV_per_atom": 32}, "notes_on_the_results": {"notes": ["By their coarse meshes of k-points, the list's energies can be several meV off.", "The polarisation is averaged over about 0.1 eV, and is negative since it favours the minority spin.", "The magnetic order is undecided, since the lowest states are too close to rank with confidence. One of them has opposed spins and no net moment, and the values are for another.", "No state is clearly lower than this one, of those found from 51 collinear starts. The list's distances and energies, per magnetic atom, are from rougher runs with fewer k-points, on the structure relaxed from parallel spins. With the two compared states relaxed and with the full k-points, the best other state lies 0.4 meV per magnetic atom lower. That is so slight that parallel spins are shown by convention. The list leaves out further states, from +6.3 up. The atoms that count as magnetic here are 5/8 of the V."]}}